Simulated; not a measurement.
{"formula": "RbK2UCl6", "space_group": "R3", "property": "band gap", "method": {"name": "HSE06, without phonons or spin–orbit coupling", "program": "dft", "known_error": "We have no test on such magnets, and in our tests on four magnetic dioxides of actinides HSE06 missed the measured gap by 0.3 eV on average."}, "notes": ["Spin–orbit coupling, which is left out, splits a partly filled f shell, and may change this gap markedly.", "Coordinates of k are in the reciprocal axes of the conventional cell.", "The remaining notes are on the crystal's structure and ground state.", "The ground state's moments on uranium are the spins alone, without the orbital moments that spin–orbit coupling brings. The real moments on uranium, and their order, may be quite different, or they may vanish.", "r²SCAN+U can choose the wrong magnetic order, or give one to a crystal that really has none."], "caution": "The crystal's structure or ground state is in some doubt; see the notes after the results.", "structure": {"cell": {"a": 7.814, "c": 20.325}, "sites": [["Rb", "3a", 0, 0, 0], ["K", "3a", 0, 0, 0.2067], ["K", "3a", 0, 0, 0.7178], ["U", "3a", 0, 0, 0.5111], ["Cl", "9b", 0.0463, 0.3423, 0.1084], ["Cl", "9b", 0.0626, 0.672, 0.2654]], "relaxed_in": "r²SCAN+U (U = 1 eV on uranium)", "starting_structure": "a calculated one from the Alexandria database"}, "values": {"band_gap_eV": 3.07, "gap_type": "direct", "valence_top_at": "Γ", "conduction_bottom_at": "Γ", "least_direct_gap_eV": 3.07, "band_gap_with_spin_orbit_eV": null, "sizes_of_the_largest_moments_within_atomic_spheres_μB": {"U": 2.73}}, "ground_state": {"method": "r²SCAN+U", "program": "dft", "energy_above_hull_meV_per_atom": 38, "band_gap_eV": 2.54, "band_gap_with_spin_orbit_eV": 2.31, "magnetic_order": "ferromagnetic", "kind_of_order_is_decided_in_this_method": false}, "notes_on_the_results": {"notes": ["Both edges belong to the majority spin.", "The valence bands are as high at the zone-boundary point k = (0.5, 0, 0.5), to within 0.01 eV.", "HSE06 with spin–orbit coupling isn't set up here for magnets. The change that the coupling makes in r²SCAN+U would leave a gap of 2.84 eV, but what it does to this partly filled shell there needn't hold in HSE06.", "The remaining notes are on the crystal's structure and ground state.", "The magnetic order is undecided, since the lowest states are too close to rank with confidence. The spins lie 7.8 Å or more apart and hardly couple, so they would be paramagnetic at all but the lowest temperatures."]}, "run_times": {"this_property": ["HSE06 single point with band energies, 2 runs (10 atoms, 25 k-points, bands at 4 k-points, spin-polarised): 2.5 to 7.6 min each on 16 vCPUs.", "PBEsol+U single point, 5 runs (10 atoms, 2×2×2 k-mesh, spin-polarised): 9 s to 2.5 min each on 4 vCPUs (Intel Xeon), summing to 6.2 min.", "PBEsol+U search for the lowest filling of the orbitals (10 atoms, 2×2×2 k-mesh, spin-polarised, light settings): 3.9 min on 4 vCPUs (Intel Xeon).", "Together these used 3.4 vCPU-hours."]}}